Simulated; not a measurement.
{"series": "the reactions of one O vacancy (at O96, a vacancy of O) in a stack of amorphous HfO₂ on amorphous InGaZn₄O₇, by the reagent", "what_changes": "the reagent", "about": "These values are gathered from the members' own records, and the series may have further members that aren't given here. A pair of members is compared in the methods that have both. The methods disagree on it if two put it in opposite orders, each by more than any stated margin, and it's otherwise too close to tell if one is within that margin. Signs are counted likewise. A percentage is null where the mean size is within the margin. Agreement between methods doesn't show that they're right.", "quantities": [{"quantity": "the barrier from the start, in eV", "methods_and_checks": ["Plane-wave PAW DFT, with waves that fade out about a cutoff of 510 eV and end at 561, the one k-point (¼, ¼, ¼) and 0.01 eV of Gaussian smearing. A learned potential proposed each route, and r²SCAN and HSE06 each relaxed its ends and its elastic band, unless a member's note says otherwise. The other hybrids are single points on HSE06's path, and the other functionals on r²SCAN's. Each member has its own lowest route, so the partner atoms can differ, as well as what the series changes. A route has a start and an end. Each is this route's own local minimum, with the reactants or the products side by side, and their lowest form can lie well under it. Against 10 measured activation energies of H₂'s reaction with dangling bonds and of the H's loss, with zero-point terms, HSE06 was 0.35 eV off on average (16% of their size). That missed our marks, but beat predicting no change between like cases. The others' mean misses were: HISS 0.36 eV (17%), r²SCAN 0.39 eV (18%). At the Si and Ge of a channel, its barriers counted from H₂ in the gas were on average 0.33 eV too low (21%), and its energies to free an H atom 0.48 eV too high (18%). Some of the measured barriers count from H₂ dissolved in the oxide, which could move that first error by 0.1 eV (6%) either way. Those are all in Si, SiGe, SiC or SiO₂, and no other material's, passivant's or step's energy was checked."], "members": [{"member": "H that leaves", "note": "The step is H in the O vacancy → the vacancy + H on a nearby anion, in a cell of charge +1.", "HSE06": 2.15, "HISS": 2.34, "r²SCAN": 2.27}, {"member": "a proton that strips its H", "note": "The step is H in the O vacancy + H on a nearby anion → the vacancy + H₂, in a cell of charge +2. In HSE06 O125 has left its own site at the end, and lies 0.3 Å from the vacancy's. So the vacancy has moved, and the energies that use the end include that move."}]}, {"quantity": "the reverse barrier, in eV", "methods_and_checks": ["Plane-wave PAW DFT, with waves that fade out about a cutoff of 510 eV and end at 561, the one k-point (¼, ¼, ¼) and 0.01 eV of Gaussian smearing. A learned potential proposed each route, and r²SCAN and HSE06 each relaxed its ends and its elastic band, unless a member's note says otherwise. The other hybrids are single points on HSE06's path, and the other functionals on r²SCAN's. Each member has its own lowest route, so the partner atoms can differ, as well as what the series changes. A route has a start and an end. Each is this route's own local minimum, with the reactants or the products side by side, and their lowest form can lie well under it. Against 10 measured activation energies of H₂'s reaction with dangling bonds and of the H's loss, with zero-point terms, HSE06 was 0.35 eV off on average (16% of their size). That missed our marks, but beat predicting no change between like cases. The others' mean misses were: HISS 0.36 eV (17%), r²SCAN 0.39 eV (18%). At the Si and Ge of a channel, its barriers counted from H₂ in the gas were on average 0.33 eV too low (21%), and its energies to free an H atom 0.48 eV too high (18%). Some of the measured barriers count from H₂ dissolved in the oxide, which could move that first error by 0.1 eV (6%) either way. Those are all in Si, SiGe, SiC or SiO₂, and no other material's, passivant's or step's energy was checked."], "members": [{"member": "H that leaves", "note": "The step is H in the O vacancy → the vacancy + H on a nearby anion, in a cell of charge +1.", "HSE06": 0.43, "HISS": 0.57, "r²SCAN": 0.39}, {"member": "a proton that strips its H", "note": "The step is H in the O vacancy + H on a nearby anion → the vacancy + H₂, in a cell of charge +2. In HSE06 O125 has left its own site at the end, and lies 0.3 Å from the vacancy's. So the vacancy has moved, and the energies that use the end include that move.", "HSE06": 0.33, "HISS": 0.41, "r²SCAN": 0.31}], "agreement": {"margin": 0.05, "all methods": {"on_each_member's_sign": {"agree": 2, "disagree": 0}, "on_each_pair's_order": {"agree": 1, "disagree": 0}}, "HISS against HSE06": {"on_each_member's_sign": {"agree": 2, "disagree": 0}, "on_each_pair's_order": {"agree": 1, "disagree": 0}, "mean_difference": 0.11, "mean_absolute_difference_as_percent_of_the_mean_size": 28.9, "mean_absolute_difference_in_changes_between_members_as_percent_of_their_mean_size": 60.0}, "r²SCAN against HSE06": {"on_each_member's_sign": {"agree": 2, "disagree": 0}, "on_each_pair's_order": {"agree": 1, "disagree": 0}, "mean_difference": -0.03, "mean_absolute_difference_as_percent_of_the_mean_size": 7.9, "mean_absolute_difference_in_changes_between_members_as_percent_of_their_mean_size": 20.0}}}, {"quantity": "the reaction energy, in eV", "methods_and_checks": ["Plane-wave PAW DFT, with waves that fade out about a cutoff of 510 eV and end at 561, the one k-point (¼, ¼, ¼) and 0.01 eV of Gaussian smearing. A learned potential proposed each route, and r²SCAN and HSE06 each relaxed its ends and its elastic band, unless a member's note says otherwise. The other hybrids are single points on HSE06's path, and the other functionals on r²SCAN's. Each member has its own lowest route, so the partner atoms can differ, as well as what the series changes. A route has a start and an end. Each is this route's own local minimum, with the reactants or the products side by side, and their lowest form can lie well under it. Against 10 measured activation energies of H₂'s reaction with dangling bonds and of the H's loss, with zero-point terms, HSE06 was 0.35 eV off on average (16% of their size). That missed our marks, but beat predicting no change between like cases. The others' mean misses were: HISS 0.36 eV (17%), r²SCAN 0.39 eV (18%). At the Si and Ge of a channel, its barriers counted from H₂ in the gas were on average 0.33 eV too low (21%), and its energies to free an H atom 0.48 eV too high (18%). Some of the measured barriers count from H₂ dissolved in the oxide, which could move that first error by 0.1 eV (6%) either way. Those are all in Si, SiGe, SiC or SiO₂, and no other material's, passivant's or step's energy was checked."], "members": [{"member": "H that leaves", "note": "The step is H in the O vacancy → the vacancy + H on a nearby anion, in a cell of charge +1.", "HSE06": 1.72, "HISS": 1.78, "r²SCAN": 1.88}, {"member": "a proton that strips its H", "note": "The step is H in the O vacancy + H on a nearby anion → the vacancy + H₂, in a cell of charge +2. In HSE06 O125 has left its own site at the end, and lies 0.3 Å from the vacancy's. So the vacancy has moved, and the energies that use the end include that move.", "HSE06": 0.92, "HISS": 0.98, "r²SCAN": 0.83}], "agreement": {"margin": 0.05, "all methods": {"on_each_member's_sign": {"agree": 2, "disagree": 0}, "on_each_pair's_order": {"agree": 1, "disagree": 0}}, "HISS against HSE06": {"on_each_member's_sign": {"agree": 2, "disagree": 0}, "on_each_pair's_order": {"agree": 1, "disagree": 0}, "mean_difference": 0.06, "mean_absolute_difference_as_percent_of_the_mean_size": 4.5, "mean_absolute_difference_in_changes_between_members_as_percent_of_their_mean_size": 0.0}, "r²SCAN against HSE06": {"on_each_member's_sign": {"agree": 2, "disagree": 0}, "on_each_pair's_order": {"agree": 1, "disagree": 0}, "mean_difference": 0.035, "mean_absolute_difference_as_percent_of_the_mean_size": 9.5, "mean_absolute_difference_in_changes_between_members_as_percent_of_their_mean_size": 31.3}}}]}